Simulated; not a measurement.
{"formula": "MoSeI", "space_group": "F-43m", "property": "orbital make-up of the electronic states", "method": {"name": "r²SCAN, with Löwdin's projections of the states", "program": "our DFT code", "known_error": "In our tests on 61 crystals, our DFT code and VASP agreed within 0.05 eV on a centre and 1 point on a share nine times in ten, but another choice of orbitals often changes a share by 10 to 60% of itself, and typically moves a centre by 0.1 eV, or by 0.3 for an early metal's d and 0.7 for a metal's p."}, "notes": ["Our DFT code projects the states on free atoms' orbitals, made orthogonal by Löwdin's method, and our own script averages over energy, so counts and shares are approximate.", "A shell's centre is the mean energy of the middle 80% of its filled states, over all its element's atoms, and its marks are the means around their 10% and 90% points. Its count includes its share of the bonds, so a formally empty shell has one too.", "Energies are from the valence-band top, and states are counted down to −17 eV. A shell may have gaps between its marks, so its centre is a mean and needn't be a level. Weight in a distant band can pull a mark far out, and the centre too.", "The shares of the highest filled and the lowest empty state are means over any states that are degenerate with them. Those within 0.3 eV can differ, since a flatter band nearby can outweigh that state.", "The rest of the states lies in shells that aren't named, such as most elements' outer s, or in no orbital, as between the atoms. Most metals' empty p shells aren't projected on, so their neighbours' counts and shares take in part of that weight.", "These states are calculated without spin–orbit coupling, which would split I 5p and Se 4p.", "The remaining notes are on the crystal's structure and ground state.", "The gap in r²SCAN is typically 20 to 30% too narrow, by our tests."], "values": {"filled_shells": {"Mo 4d": {"electrons_per_atom": 5.2, "centre_eV": -2.28, "lower_mark_eV": -6.1, "upper_mark_eV": -0.1}, "Se 4p": {"electrons_per_atom": 4.2, "centre_eV": -3.43, "lower_mark_eV": -5.2, "upper_mark_eV": -1.6}, "I 5p": {"electrons_per_atom": 5.2, "centre_eV": -3.12, "lower_mark_eV": -5.1, "upper_mark_eV": -1.3}}, "shares_within_0.3_eV_of_the_valence_band_top_percent": {"Mo 4d": 79, "Se 4p": 11, "I 5p": 7, "the rest": 3}, "shares_within_0.3_eV_of_the_conduction_band_bottom_percent": {"Mo 4d": 78, "I 5p": 10, "Se 4p": 5, "the rest": 8}, "shares_of_the_highest_filled_state_percent": {"Mo 4d": 64, "I 5p": 25, "Se 4p": 8, "the rest": 3}, "shares_of_the_lowest_empty_state_percent": {"Mo 4d": 84, "I 5p": 5, "Se 4p": 3, "the rest": 9}}, "structure": {"cell": {"a": 10.616}, "sites": [["Mo", "16e", 0.0945, 0.0945, 0.0945], ["Se", "16e", 0.8678, 0.8678, 0.8678], ["I", "16e", 0.3724, 0.3724, 0.3724]], "relaxed_in": "r²SCAN", "starting_structure": "a calculated one from the Open Quantum Materials Database"}, "ground_state": {"method": "r²SCAN", "program": "our DFT code", "energy_above_hull_meV_per_atom": 19, "magnetic_order": "none"}, "run_times": {"this_property": ["Our DFT code, r²SCAN single point with density of states (12 atoms, 4×4×4 k-mesh, 9×9×9 k-mesh for the density of states): 10 s on 16 vCPUs (AMD EPYC)."]}}